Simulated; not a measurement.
{"fragment": "CH3", "formula": "CH3", "covered_by": "CH*, 4 in the cell, or 4.0 a nm²", "face": "Rh(111)", "about": "Part of a network of reactions for the thermal atomic layer deposition of Rh on itself. The slab was cut from the crystal at rev-vdW-DF2's lattice (a = 3.811 Å), and is 6.6 Å thick, with its lowest 50% of atoms held. In rev-vdW-DF2's tests of this slab with Cl, CO and an adatom, a finer k-mesh than the energies' moved an energy of adsorption by up to 0.01 eV (0.6%), a wider cell (where the site was the same) by 0.04 eV (2.1%), and more held layers by 0.06 eV (3.0%), where the percentages are of those energies' mean size. The clean slab has no moment in rev-vdW-DF2, but r²SCAN+rVV10 has a magnetic state that is 3 meV an atom lower, which isn't used.", "method": "Plane-wave PAW DFT in our DFT code. rev-vdW-DF2 made the structures and vibrations, from starts that learned potentials proposed, and r²SCAN+rVV10, optB88-vdW and RPBE are single points on those structures. optB88-vdW is close kin to rev-vdW-DF2, so their agreement shows little. RPBE has no dispersion, so it binds large fragments too weakly, to the slab and to each other. A star marks what is adsorbed. Energies are electronic, with no zero-point energy unless they say so. PET-MAD ran with D3 dispersion. The slab is Rh64, with its lowest 32 atoms held, in a cell of 1.01 nm² by 22.5 Å, with a dipole correction. Its k-mesh is 2×2 shifted for structures and 3×3 shifted for energies, which are extrapolated from a Gaussian smearing of 0.2 eV. Each energy had a search for lower electronic states. rev-vdW-DF2's also tested for a magnet, and the other methods have spin only where it found one. In a bond or a structure the slab's atoms are marked (s) and the layer's (l), and z is from the slab's highest atom under the layer alone. Atoms count as bonded within 1.22 times the sum of their covalent radii plus 0.1 Å, and hollows of different stacking aren't told apart. Wavenumbers are with the slab held still, so by the reduced mass the stretch of a bond to one of its atoms is too low, by up to about half where that atom is much the lighter. The layer is held still too, so the stretch of a heavy atom's bond to one of its light atoms can be several times too low. The layer's copies are spectators, and whatever the equation names is added to them. Every structure has that same count, which stay whole on the slab but are arranged anew, and its energy is taken against the layer alone, as its own search arranged it, which needn't be the lowest way. What is added can squeeze the spectators into the rest of a small cell, which can cost more than on a wide face at this coverage. Only a metal atom that is added, bare or in a complex, may bond to spectators, and not if one of its ligands is their like. Any other bond to one counts as another species, and so as another step. Whether such a layer would form, or last at a process's temperature, isn't tested here.", "the_layer_alone_in_rev-vdW-DF2": {"copies_by_their_bonds": {"C to 3 Rh": 4}}, "known_errors": ["Against 9 binding energies of H, O and small molecules on Ru, Rh and Ir, derived from measurements, the mean absolute error was 0.33 eV (29% of the mean size) in rev-vdW-DF2, 0.49 (43%) in r²SCAN+rVV10, 0.33 (29%) in optB88-vdW and 0.29 (25%) in RPBE. In rev-vdW-DF2, all of them were too strong. RPBE's error is mostly that of NH₃ and two alkanes, which it binds too weakly or not at all. In rev-vdW-DF2, 7 differences between them of over 0.2 eV (0.61 on average) were 25% off, and 100% had the right sign. So rev-vdW-DF2 missed our pass mark (0.2 eV and 25%, with differences under 50% off and 85% right in sign). Trends between faces are barely tested. No measured case had a halogen, a precursor or a large ligand, or was on Mo or a compound.", "That check is of clean faces. Among spectators only two values were checked, water's binding among O on Ru and CO's barrier to burning among O on Rh (with 0.44 of a layer, against the measured 0.5), and the mean absolute error was 0.18 eV (20% of the mean size) in rev-vdW-DF2, 0.33 (37%) in r²SCAN+rVV10, 0.18 (21%) in optB88-vdW and 0.27 (30%) in RPBE. These are too few for a pass.", "A lower arrangement may exist. A fragment that is no step's reactant has seldom had such a start.", "Of 161 random states and tops on covered faces, a search twice as long from another seed found one lower by over 0.1 eV for 29 (18%), by 1.12 eV at most, and only a higher one for 25. It found one for 1 of the 2 that had none.", "In 14 random cases with no spin in the narrower cells, VASP's r²SCAN+rVV10 gave the saddles' heights over their two ends within 0.008 eV of this program's on average (1.0% of their mean size), and 0.04 eV at worst."], "search": "The learned potential PET-MAD relaxed 56 starts, and then 32 changes to the lowest. Another learned potential relaxed the lowest again. DFT relaxed 4 of the proposed structures.", "reaction": "CH3(g) → CH3*", "its_energy_eV": {"covered": {"rev-vdW-DF2": -2.04, "r²SCAN+rVV10": -1.96, "optB88-vdW": -2.04, "RPBE": -1.51, "range": "0.53 eV, 28% of their mean size (0.08 eV without RPBE)", "signs": "agree"}, "clean": {"rev-vdW-DF2": -2.13, "r²SCAN+rVV10": -2.13, "optB88-vdW": -1.99, "RPBE": -1.41}}, "rise_from_the_clean_face_eV": {"rev-vdW-DF2": 0.09, "r²SCAN+rVV10": 0.17, "optB88-vdW": -0.05, "RPBE": -0.1, "range": "0.27 eV, 263% of their mean size (0.22 eV without RPBE)", "signs": "differ"}, "in_rev-vdW-DF2": {"bonded": "C to 1 Rh", "bonded_on_the_clean_face": "C to 3 Rh", "bonds_to_the_slab_Å": {"C1–Rh(s)": [2.09]}, "own_bonds_Å": {"C1–H2": 1.1, "C1–H3": 1.1, "C1–H4": 1.1}, "bader_charge_e": -0.13, "bader_charges_e": {"C1": -0.15, "H2": 0.01, "H3": 0.01, "H4": 0.01}, "work_function_eV": {"the_layer_alone": 4.77, "with_it": 4.68}, "wavenumbers_cm-1": "88 93 99 452 668 669 1116 1374 1374 2915 3011 3013", "to_the_nearest_spectators_Å": ["C1–C(l) 4.19", "C1–C(l) 4.21", "C1–C(l) 4.24"], "structure_Å": "C1 0.00 0.00 2.14; H2 1.03 -0.10 2.50; H3 -0.61 -0.84 2.49; H4 -0.43 0.95 2.48; Rh(s) 0.02 -0.02 0.05; C(l) -4.01 0.74 1.16; C(l) 2.70 3.08 1.16; C(l) 1.37 -3.89 1.16"}, "run_times": ["a search for a fragment's layers with the learned potential PET-MAD (104 atoms): 814 s on 16 vCPUs (AMD EPYC).", "anneals by molecular dynamics, and relaxations with a learned potential, and not DFT (72 atoms): 100 s on one shared H100.", "relaxations with a learned potential, and not DFT, 2 runs (72 to 76 atoms): 1 s each on one shared H100.", "rev-vdW-DF2 relaxation of a slab in our DFT code, 8 runs (72 to 76 atoms): 33 to 88 s each on 16 vCPUs (AMD EPYC).", "rev-vdW-DF2 single point on a slab in our DFT code, with a search for lower electronic states, 3 runs (72 to 76 atoms): 57 to 381 s each on 16 vCPUs (AMD EPYC, Intel Xeon).", "a search for a fragment's poses with the learned potential PET-MAD (68 atoms): 104 s on 16 vCPUs (AMD EPYC).", "a search for a fragment's poses among spectators with the learned potential PET-MAD (76 atoms): 155 s on 16 vCPUs (AMD EPYC).", "r²SCAN+rVV10 single point on a slab in our DFT code, with a search for lower electronic states, 2 runs (72 to 76 atoms): 145 to 156 s each on 16 vCPUs (AMD EPYC).", "optB88-vdW single point on a slab in our DFT code, with a search for lower electronic states, 2 runs (72 to 76 atoms): 43 to 61 s each on 16 vCPUs (AMD EPYC).", "RPBE single point on a slab in our DFT code, with a search for lower electronic states, 2 runs (72 to 76 atoms): 34 to 48 s each on 16 vCPUs (AMD EPYC, Intel Xeon).", "rev-vdW-DF2 force constants of an adsorbate by finite differences in our DFT code (76 atoms): 300 s on 16 vCPUs (AMD EPYC)."]}